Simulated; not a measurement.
{"formula": "HgCd2SeS2", "space_group": "Cmc2_1", "property": "point defect", "of": {"defect": "S on Se's site"}, "method": {"name": "r²SCAN+rVV10 supercell at one k-point, searched from several starting structures in PBEsol, corrected for its size, and set against HSE06's band edges", "program": "VASP 6.6.1, with our DFT code for the band edges and the permittivity, and pydefect 0.10.1 for the correction"}, "notes": ["Charges from +2 to −2 were calculated, in a supercell of 48 atoms whose images lie 10.0 Å apart. There, at one mean-value k-point, away from Γ, VASP relaxed 15 defect structures with PBEsol, and then, with r²SCAN+rVV10, the best at each charge that the defect held. A relaxation stops, often at its first step in the second functional, once it is predicted to gain under 4 meV more in the first or 8 meV in the second, and that gain is counted. One that runs out of steps may have up to 50 meV left. The size correction (after Kumagai and Oba) uses a static permittivity of 11.2 to 13.3 by axis.", "An electron that might trap itself beside it wasn't sought. Only the nearest neighbours are listed, so longer bonds may be left out.", "The remaining notes are on the crystal's structure and ground state.", "Without spin–orbit coupling, a narrow gap in r²SCAN+rVV10 of a compound of Sb, Te, Hg or Tl can be too wide as well as too narrow."], "caution": "Some of these results are doubtful; see the notes after them.", "structure": {"cell": {"a": 12.623, "b": 7.278, "c": 6.87}, "sites": [["Hg", "4a", 0, 0.1774, 0], ["Cd", "8b", 0.1722, 0.3383, 0.4831], ["Se", "4a", 0, 0.1718, 0.6115], ["S", "8b", 0.1696, 0.3363, 0.114]], "relaxed_in": "r²SCAN+rVV10", "starting_structure": "a calculated one from the Alexandria database"}, "values": {"stable_charges": null, "transition_levels": null, "formation_energy_with_fermi_level_at_valence_band_top_eV": null, "formation_energy_with_fermi_level_in_mid_gap_eV": null}, "ground_state": {"method": "r²SCAN+rVV10", "program": "our DFT code", "energy_above_hull_meV_per_atom": 29, "magnetic_order": "none"}, "notes_on_the_results": {"notes": ["The band edges are HSE06's, by our DFT code, 1.4 eV apart. Aligned by the mean electrostatic potential, HSE06's valence-band top lies 0.32 eV below r²SCAN+rVV10's, and its conduction-band bottom 0.27 eV above r²SCAN+rVV10's, whose gap is 0.80 eV with the supercell's settings. These values leave out spin–orbit coupling, which narrows the ground state's gap by 0.03 eV. Unless it is said below, a deep level stays put while those edges move, so its depth changes by that edge's shift.", "The defect's levels aren't settled, since at a charge of +2 the whole cell rearranged. Started from the same rearrangement, the perfect supercell gains nothing that matters in PBEsol, so the rearrangement is the defect's own, and reaches too far for this cell.", "The study goes on without counting those runs of the defect, so none of the numbers below is settled. That leaves no calculated state at a charge of +2, though one there may be stable. It may lie far lower, so any formation energy below may be far too high, and any charge beyond those that were calculated is a guess. The states that are counted give no level in the gap.", "At a charge of 0, it has 2 Cd at 2.55 Å and 2 Hg at 2.58 Å, where Se had 2 Cd at 2.64 Å and 2 Hg at 2.66 Å.", "Formation energy, not settled: −0.09 eV with the Fermi level in mid-gap (−0.09 eV at the valence-band top and −0.09 eV at the conduction-band bottom), under the conditions of growth that favour the defect most, with chemical potentials, counted from the elements at 0 K, of 0.00 eV for S and −0.02 eV for Se, in equilibrium with solid HgSe from the Materials Project and solid HgS from the Materials Project. Under the conditions that favour it least, it costs 0.14 eV more. Where the energy is below zero, the defect would form until it had moved the Fermi level. These energies put the crystal 29 meV per atom above its competing phases of other formulas, which is within the functional's error, so it is taken as level with them, which narrows the chemical potentials' range or fixes them.", "At a charge of +2 at least one starting structure didn't settle, or rearranged the whole cell, and is left out.", "These further numbers aren't settled. A state at a charge of +2 isn't counted, since the whole cell rearranged. If it is counted, then by r²SCAN+rVV10's own states, at +2 and 0, the uncounted state at a charge of +2 misses being stable by 0.70 eV."], "on_the_method": {"known_error": "This sort of defect wasn't checked systematically, but donors' levels deeper than 0.1 eV were 0.4 eV from measured ones on average, and anion vacancies' 0.6 eV; formation energies were 0.5 eV off for Schottky and Frenkel pairs, nearly all in halides, and a like calculation of neutral oxygen vacancies was 0.8 eV off."}}, "run_times": {"this_property": ["Our DFT code, r²SCAN single point, 2 runs (12 atoms): 14 s (36 k-points) and 27 s (120 k-points) on 4 vCPUs (AMD EPYC).", "Our DFT code, r²SCAN single point with band energies (12 atoms, 72 k-points, bands at 84 k-points): 18 s on 16 vCPUs (AMD EPYC).", "Our DFT code, r²SCAN single point with band energies (12 atoms, 72 k-points, bands at 4 k-points): 24 s on 4 vCPUs (AMD EPYC).", "Our DFT code, HSE06 single point (12 atoms, 60 k-points): 1.8 min on 16 vCPUs (AMD EPYC).", "Our DFT code, r²SCAN single point with band energies (12 atoms, 64 k-points, bands at 4 k-points): 17 s on 4 vCPUs (AMD EPYC).", "Our DFT code, r²SCAN DFPT Γ-point phonons, permittivity and Born charges with their ground state (12 atoms, 72 k-points, further k-points of its own for the field's response): 1.8 min on 16 vCPUs (AMD EPYC).", "pydefect, finite-size charge corrections, 13 runs: 2 s each on 4 vCPUs (Intel Xeon), summing to 26 s.", "Its runs, timed or not, include those on the perfect crystal, and any on an element, but not those behind its hull of competing phases."]}}